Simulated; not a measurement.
{"formula": "La2PdGa3Al4", "space_group": "P-4m2", "property": "Bader charges", "method": {"name": "r²SCAN, with Bader's analysis of the density", "program": "our DFT code", "known_error": "In our tests on over 100 crystals, our DFT code's and VASP's mean charges of an element differed by 0.01 e in the median, and by about 0.3 e at most, in perchlorates, where our DFT code's match a calculation with all the electrons."}, "notes": ["Sites are numbered by element in the order of the structure's list, and are given only where an element's atoms differ by 0.05 e or more.", "A Bader charge is not an oxidation state: in a salt it's usually smaller, and in an alloy it also counts how the atoms share the space.", "Our own script averages the atoms' charges, and gives any maximum of the density on a bond between two like atoms of a non-metal or metalloid to those atoms.", "Electrons between the atoms, as in an electride, count as an atom's unless the density has a maximum there."], "structure": {"cell": {"a": 4.335, "c": 10.704}, "sites": [["La", "2g", 0, 0.5, 0.2475], ["Pd", "1a", 0, 0, 0], ["Ga", "1b", 0.5, 0.5, 0], ["Ga", "2g", 0, 0.5, 0.6398], ["Al", "1c", 0.5, 0.5, 0.5], ["Al", "1d", 0, 0, 0.5], ["Al", "2g", 0, 0.5, 0.878]], "relaxed_in": "r²SCAN", "starting_structure": "a calculated one from the Alexandria database"}, "values": {"mean_charges_e": {"La": 1.42, "Pd": -1.94, "Ga": -1.75, "Al": 1.09}, "charges_of_unlike_sites_e": {"Ga1": -1.25, "Ga2": -2.0, "Al1": 0.91, "Al2": 0.92, "Al3": 1.26}, "mean_basin_volumes_Å3": {"La": 23.0, "Pd": 26.7, "Ga": 26.7, "Al": 12.1}}, "ground_state": {"method": "r²SCAN", "program": "our DFT code", "energy_above_hull_meV_per_atom": 58, "magnetic_order": "none"}, "run_times": {"this_property": ["Our DFT code, r²SCAN single point with Bader charges (10 atoms, 432 k-points): 49 s on 4 vCPUs (AMD EPYC)."]}}